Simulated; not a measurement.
{"material": "amorphous Si₅₇H₃₀N₁₃ at 2.088 g/cm³", "family": "covalent amorphous films", "design": {"base": "Si", "second": "H", "second_percent": 30, "third": "N", "third_percent": 13, "fourth": null, "fourth_percent": 0, "packing": 91}, "nominal_atomic_percent": {"H": 30.0, "N": 13.0, "Si": 57.0}, "method": "One cell of this glass, which learned potentials quenched from the melt and DFT then relaxed. One cell's values scatter about the glass's. Springs hindered gas molecules from forming while it was hot, and where there is Si they also hinder any O from bonding to C or H. The density is an input. So fast a quench leaves far more dangling bonds than a real film has, and the composition may really crystallise or unmix. VASP then calculated the cells in r²SCAN+rVV10 at one k-point, without spin. A cell counts as relaxed if no force is over 0.15 eV/Å. A learned potential proposes how the ions follow a strain or a field, and directions in which it slides are pinned. That can leave one cell's modulus a fifth too high. The moduli are Voigt's averages, an upper bound. Neighbours are counted within 0.4 Å of the sum of their covalent radii but not across four-membered rings, and their means are over the atoms other than hydrogen. The mean bond length averages each kind of bond's median, and leaves out bonds to hydrogen. The formation energy is from the elements' crystals and molecules, whose runs had their own cutoff and k-meshes, with no correction. The electrons' responses are plain r²SCAN's. The spectrum is of independent electrons on a finer mesh, with the empty bands raised by HSE06's shift. The index is at 633 nm, from ε∞ in a finite field, with that spectrum's dispersion. A defect's absorption can pull a cell's index below √ε∞.", "check_against_measurements": {"summary": "Against measurements on deposited films, at their measured densities, this method's mean error, and its root-mean-square error in a change, were: Young's modulus 15% high and 31% (9 cases, and 4 with no value); index 31% high and 76% (10 cases, and 7 with no value); dielectric constant κ 4% low and 23% (13 cases, and 1 with no value). Over amorphous materials of all sorts, they were 1% high and 2% for 50 bond lengths, and 1% high and 13% for 53 coordination numbers. The index did no better than predicting no change. No formation energy or thermal conductivity was compared.", "properties": {"Young's modulus": {"bar": "missed, with an error in a change of 31%, against a bar of 22% and 143% for predicting no change", "least_change_taken_as_resolved": "37%"}, "dielectric constant κ": {"bar": "missed, with an error in a change of 23%, against a bar of 15% and 40% for predicting no change", "least_change_taken_as_resolved": "27%"}, "mean bond length": {"bar": "missed, with an error in a change of 2.7% among films, against a bar of 2% and 22% for predicting no change", "least_change_taken_as_resolved": "4%"}, "mean coordination number": {"bar": "missed, with an error in a change of 13% (15% among films), against a bar of 10% and 69% for predicting no change", "least_change_taken_as_resolved": "17%"}}, "failed": {"refractive index": "an error in a change of 76%, against a bar of 3.5% and 18% for predicting no change"}}, "atoms_in_the_cell": {"H": 39, "N": 17, "Si": 74}, "density_g_per_cm3": 2.088, "youngs_modulus_gpa": 84.148, "mean_coordination": 3.813, "mean_bond_length_angstrom": 2.167, "formation_energy_ev_per_atom": -0.092, "pressure_gpa": 0.759, "bulk_modulus_gpa": 58.215, "shear_modulus_gpa": 33.416, "failures": [], "structure_from_the_learned_potential": {"cubic_cell_side_angstrom": 12.328, "positions_angstrom": {"H": [[5.567, 0.965, 8.98], [0.664, 0.225, 4.674], [6.561, 1.673, 2.644], [1.515, 11.596, 2.587], [7.08, 9.701, 2.548], [3.35, 4.117, 5.358], [3.411, 8.713, 1.854], [7.762, 5.809, 1.019], [3.006, 12.186, 4.344], [7.674, 6.108, 4.697], [5.247, 7.76, 3.783], [4.809, 2.452, 7.635], [12.094, 2.09, 5.871], [4.147, 6.694, 7.405], [7.296, 7.332, 11.511], [5.288, 0.199, 5.524], [7.186, 10.073, 11.467], [5.101, 7.289, 0.706], [0.984, 2.922, 1.04], [2.923, 3.74, 12.036], [8.061, 10.113, 0.537], [7.627, 0.263, 1.445], [3.897, 11.049, 2.419], [5.332, 3.421, 5.184], [9.607, 0.965, 0.567], [5.463, 9.654, 1.233], [9.583, 11.607, 1.496], [9.317, 11.996, 7.225], [3.399, 10.067, 4.192], [8.255, 3.139, 0.101], [4.116, 2.996, 1.972], [6.683, 3.064, 9.88], [10.257, 11.473, 11.828], [3.251, 4.509, 3.125], [8.506, 2.636, 6.389], [7.485, 7.574, 8.828], [8.417, 9.859, 6.66], [4.372, 0.919, 3.093], [5.74, 9.209, 11.247]], "N": [[4.835, 2.273, 11.439], [5.494, 3.462, 4.188], [4.884, 5.295, 11.409], [2.579, 1.388, 8.594], [2.083, 2.119, 3.514], [7.679, 10.67, 12.115], [1.305, 1.89, 11.103], [7.27, 3.416, 0.09], [11.466, 10.607, 2.892], [2.852, 1.11, 0.939], [5.285, 12.177, 0.432], [3.166, 12.153, 10.914], [12.254, 0.604, 1.01], [5.455, 4.911, 1.791], [3.595, 3.936, 9.452], [7.909, 3.875, 2.716], [7.368, 0.944, 11.23]], "Si": [[4.071, 0.823, 12.04], [9.687, 7.997, 3.372], [10.72, 3.688, 11.831], [9.937, 0.73, 4.391], [6.644, 0.04, 6.141], [6.947, 2.729, 3.607], [2.896, 5.572, 9.263], [4.698, 4.722, 3.341], [4.829, 6.519, 10.09], [9.535, 4.352, 3.124], [12.062, 0.849, 7.699], [11.608, 9.194, 3.988], [7.084, 4.543, 1.363], [5.491, 6.817, 6.739], [2.396, 3.889, 6.477], [4.945, 10.293, 8.49], [8.782, 7.436, 11.452], [4.573, 5.899, 0.677], [12.312, 11.676, 9.463], [6.996, 12.185, 0.185], [4.647, 6.641, 4.579], [10.818, 1.686, 0.99], [10.56, 12.026, 6.388], [11.539, 8.585, 11.705], [2.012, 0.863, 4.762], [8.336, 0.595, 9.79], [9.897, 5.614, 10.479], [5.489, 9.113, 6.535], [3.409, 1.803, 2.43], [9.822, 11.27, 2.911], [1.973, 0.605, 7.131], [1.0, 9.819, 0.163], [7.344, 10.18, 5.678], [3.477, 2.788, 8.198], [4.054, 3.773, 11.095], [9.871, 9.058, 10.048], [0.793, 9.949, 8.076], [1.269, 1.577, 0.468], [10.091, 11.38, 10.362], [0.41, 3.336, 10.66], [0.759, 3.294, 3.443], [6.733, 6.292, 8.655], [4.547, 8.958, 10.404], [1.405, 5.429, 11.045], [2.85, 10.767, 7.386], [9.824, 6.085, 6.979], [0.283, 3.478, 5.649], [8.629, 4.87, 8.638], [10.504, 8.236, 7.797], [0.292, 11.367, 1.784], [6.435, 12.201, 8.468], [2.019, 8.243, 1.562], [9.17, 6.089, 4.682], [0.622, 5.416, 2.431], [11.468, 9.862, 6.32], [2.22, 6.036, 0.825], [0.343, 7.709, 8.456], [10.835, 5.285, 1.366], [11.603, 2.988, 8.629], [1.658, 6.1, 7.243], [11.816, 4.91, 7.22], [3.055, 10.495, 11.581], [8.174, 9.725, 3.557], [2.494, 7.33, 5.287], [4.488, 10.75, 1.1], [0.958, 7.554, 3.548], [1.909, 0.648, 10.039], [6.542, 2.449, 11.214], [8.052, 1.697, 5.317], [9.423, 2.8, 9.531], [11.994, 6.729, 10.432], [10.909, 2.466, 3.178], [10.16, 7.52, 1.035], [3.395, 9.468, 5.555]]}}, "structure_relaxed_by_dft": {"cubic_cell_side_angstrom": 12.328, "positions_angstrom": {"H": [[5.541, 0.959, 8.92], [0.675, 0.196, 4.691], [6.564, 1.686, 2.598], [1.54, 11.606, 2.6], [7.079, 9.701, 2.51], [3.293, 4.199, 5.377], [3.42, 8.729, 1.916], [7.759, 5.792, 0.939], [3.039, 12.197, 4.363], [7.666, 6.139, 4.75], [5.214, 7.764, 3.828], [4.785, 2.433, 7.618], [11.987, 2.141, 5.864], [4.148, 6.75, 7.45], [7.283, 7.356, 11.47], [5.287, 0.121, 5.474], [7.23, 10.078, 11.395], [5.086, 7.312, 0.697], [1.018, 2.941, 1.066], [2.928, 3.755, 12.046], [8.098, 10.102, 0.482], [7.648, 0.249, 1.422], [3.909, 11.064, 2.408], [5.325, 3.388, 5.176], [9.584, 0.93, 0.543], [5.46, 9.653, 1.238], [9.615, 11.602, 1.467], [9.301, 12.024, 7.195], [3.392, 10.037, 4.168], [8.091, 2.792, 0.435], [4.101, 3.015, 1.938], [6.69, 3.163, 9.922], [10.313, 11.518, 11.834], [3.238, 4.512, 3.113], [8.522, 2.601, 6.358], [7.49, 7.585, 8.817], [8.496, 9.831, 6.596], [4.388, 0.924, 3.082], [5.769, 9.217, 11.266]], "N": [[4.819, 2.26, 11.396], [5.486, 3.443, 4.177], [4.891, 5.298, 11.409], [2.564, 1.382, 8.61], [2.086, 2.103, 3.503], [7.697, 10.669, 12.072], [1.284, 1.885, 11.116], [7.238, 3.301, 0.195], [11.48, 10.606, 2.892], [2.86, 1.104, 0.933], [5.295, 12.164, 0.393], [3.133, 12.126, 10.915], [12.249, 0.609, 1.034], [5.46, 4.943, 1.81], [3.569, 3.943, 9.438], [7.91, 3.896, 2.739], [7.359, 0.94, 11.184]], "Si": [[4.065, 0.813, 12.022], [9.698, 7.99, 3.361], [10.722, 3.687, 11.861], [9.933, 0.716, 4.357], [6.638, 12.322, 6.113], [6.942, 2.718, 3.593], [2.9, 5.598, 9.272], [4.688, 4.717, 3.353], [4.848, 6.526, 10.082], [9.544, 4.37, 3.164], [12.053, 0.893, 7.685], [11.621, 9.195, 3.991], [7.089, 4.542, 1.369], [5.492, 6.798, 6.769], [2.338, 3.906, 6.484], [4.963, 10.268, 8.479], [8.773, 7.429, 11.429], [4.581, 5.911, 0.679], [12.292, 11.693, 9.437], [7.009, 12.178, 0.152], [4.641, 6.622, 4.617], [10.785, 1.672, 0.971], [10.557, 12.064, 6.374], [11.532, 8.588, 11.738], [2.017, 0.858, 4.749], [8.32, 0.572, 9.737], [9.91, 5.597, 10.498], [5.532, 9.089, 6.529], [3.424, 1.808, 2.416], [9.827, 11.256, 2.886], [1.967, 0.62, 7.124], [1.008, 9.808, 0.197], [7.384, 10.151, 5.651], [3.456, 2.791, 8.196], [4.045, 3.771, 11.082], [9.889, 9.078, 10.047], [0.815, 9.994, 8.055], [1.272, 1.581, 0.487], [10.094, 11.394, 10.371], [0.407, 3.351, 10.686], [0.752, 3.281, 3.42], [6.758, 6.28, 8.666], [4.576, 8.95, 10.42], [1.412, 5.427, 11.066], [2.884, 10.786, 7.367], [9.834, 6.15, 6.989], [0.233, 3.504, 5.626], [8.666, 4.878, 8.625], [10.5, 8.294, 7.792], [0.313, 11.37, 1.799], [6.42, 12.183, 8.441], [2.037, 8.244, 1.608], [9.168, 6.113, 4.709], [0.625, 5.423, 2.454], [11.48, 9.908, 6.307], [2.22, 6.045, 0.845], [0.321, 7.759, 8.512], [10.839, 5.277, 1.391], [11.623, 3.024, 8.652], [1.645, 6.153, 7.296], [11.821, 4.948, 7.231], [3.047, 10.461, 11.568], [8.179, 9.715, 3.513], [2.507, 7.342, 5.339], [4.484, 10.752, 1.08], [0.969, 7.541, 3.589], [1.88, 0.643, 10.05], [6.541, 2.451, 11.213], [8.041, 1.661, 5.295], [9.399, 2.766, 9.474], [12.011, 6.732, 10.472], [10.897, 2.462, 3.156], [10.137, 7.497, 1.036], [3.444, 9.48, 5.547]]}}, "run_times": ["melt and quenches on learned NEPs in LAMMPS, and an anneal on PET-MAD-S 1.6, 6 runs (126 to 130 atoms): 3,406 to 6,009 s each on 4 vCPUs (AMD EPYC, Intel Xeon).", "r²SCAN+rVV10 relaxation in VASP, 6 runs (126 to 130 atoms): 781 to 1,243 s each on 16 vCPUs (AMD EPYC).", "r²SCAN response to a field in VASP, 4 runs (126 to 130 atoms): 1,390 to 3,103 s each on 16 vCPUs (AMD EPYC, Intel Xeon).", "r²SCAN+rVV10 force constants in VASP, 4 runs (126 to 130 atoms): 647 to 1,317 s each on 16 vCPUs (AMD EPYC, Intel Xeon).", "r²SCAN+rVV10 elastic constants in VASP, 6 runs (126 to 130 atoms): 833 to 1,875 s each on 16 vCPUs (AMD EPYC, Intel Xeon).", "HSE06 levels in VASP, 4 runs (126 to 130 atoms): 123 to 176 s each on 16 vCPUs (AMD EPYC, Intel Xeon).", "r²SCAN optical spectrum in VASP, 4 runs (126 to 130 atoms): 391 to 1,211 s each on 16 vCPUs (AMD EPYC).", "r²SCAN response to a field in VASP (again, by damped steps, as the Born charges had missed their sum rule) (130 atoms): 8,927 s on 16 vCPUs (AMD EPYC)."]}